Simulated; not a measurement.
{"formula": "LaY4Sc", "space_group": "C2/m", "property": "orbital make-up of the electronic states", "method": {"name": "r²SCAN, with Löwdin's projections of the states", "program": "our DFT code", "known_error": "In our tests on 61 crystals, our DFT code and VASP agreed within 0.05 eV on a centre and 1 point on a share nine times in ten, but another choice of orbitals often changes a share by 10 to 60% of itself, and typically moves a centre by 0.1 eV, or by 0.3 for an early metal's d and 0.7 for a metal's p."}, "notes": ["Our DFT code projects the states on free atoms' orbitals, made orthogonal by Löwdin's method, and our own script averages over energy, so counts and shares are approximate.", "A shell's centre is the mean energy of the middle 80% of its filled states, over all its element's atoms, and its marks are the means around their 10% and 90% points. Its count includes its share of the bonds, so a formally empty shell has one too.", "Energies are from the Fermi level, and states are counted down to −12 eV, or −17 for La 5d, Y 4d and Sc 3d. A shell may have gaps between its marks, so its centre is a mean and needn't be a level. Weight in a distant band can pull a mark far out, and the centre too.", "Densities of states are of both spins, and are converged to about 5%, except beside narrow peaks and in dips. Those at the Fermi level are averaged over about 0.1 eV, so beside a steep edge they take in its tail.", "The rest of the states lies in shells that aren't named, such as most elements' outer s, or in no orbital, as between the atoms. Most metals' empty p shells aren't projected on, so their neighbours' counts and shares take in part of that weight.", "The d shells of La, Y and Sc are wide enough to take in part of the neighbours' states, so their weight in the filled states and at the Fermi level can be too high.", "The f shell of La is empty in the free atom, so its count is mixed in from other states, and its weight in the filled states and at the Fermi level depends much on the projection.", "The remaining notes are on the crystal's structure and ground state.", "r²SCAN can give a metal moments that are too large, or that the real one lacks, and can choose the wrong order."], "structure": {"cell": {"a": 11.331, "b": 5.13, "c": 7.154, "beta": 108.86}, "sites": [["La", "2a", 0, 0, 0], ["Y", "4i", 0.3346, 0, 0.6644], ["Y", "4i", 0.3365, 0, 0.1707], ["Sc", "2c", 0, 0, 0.5]], "relaxed_in": "r²SCAN", "starting_structure": "a calculated one from the Alexandria database"}, "values": {"filled_shells": {"La 5d": {"electrons_per_atom": 2.7, "centre_eV": -1.0, "lower_mark_eV": -2.1, "upper_mark_eV": -0.2}, "La 4f": {"electrons_per_atom": 0.1, "centre_eV": -0.51, "lower_mark_eV": -1.3, "upper_mark_eV": -0.1}, "Y 4d": {"electrons_per_atom": 2.0, "centre_eV": -0.88, "lower_mark_eV": -2.0, "upper_mark_eV": -0.2}, "Sc 3d": {"electrons_per_atom": 1.6, "centre_eV": -0.77, "lower_mark_eV": -1.8, "upper_mark_eV": -0.2}}, "states_at_the_fermi_level_per_eV_per_atom": 1.17, "mean_states_per_eV_per_atom_in_ranges_from_the_fermi_level": {"−1.5 to 0 eV": 1.28, "−0.3 to 0 eV": 1.33, "0 to 0.3 eV": 1.13, "0 to 1.5 eV": 1.55}, "shares_at_the_fermi_level_percent": {"Y 4d": 57, "La 5d": 16, "Sc 3d": 12, "La 4f": 2, "the rest": 13}, "states_at_the_fermi_level_per_eV_per_atom_of_its_element": {"La 5d": 1.09, "La 4f": 0.11, "Y 4d": 1.01, "Sc 3d": 0.86}}, "ground_state": {"method": "r²SCAN", "program": "our DFT code", "energy_above_hull_meV_per_atom": 80, "magnetic_order": "antiferromagnetic"}, "notes_on_the_results": {"notes": ["Within 1.5 eV of the Fermi level the density of states, per eV and atom and averaged over about 0.1 eV, is highest (2.01) at +1.15 eV. Within 1.5 eV of the Fermi level it is lowest (0.93) at −1.40 eV."]}, "run_times": {"this_property": ["Our DFT code, r²SCAN single point with density of states (12 atoms, 8×8×8 k-mesh, 14×14×14 k-mesh for the density of states, spin-polarised): 4.5 min on 16 vCPUs (AMD EPYC)."]}}